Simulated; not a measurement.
{"formula": "C3H6BiI2NS2", "space_group": "C2/c", "property": "refractive index and optical absorption", "method": {"name": "r²SCAN with spin–orbit coupling, by independent particles, with the shift that would give HSE06's gap without the coupling, and without excitons, local fields or phonons", "program": "dft", "known_error": "In our tests it missed 15 measured gaps of compounds of Tl, Pb or Bi by 0.4 eV on average, mostly too low, and eight refractive indices were 4% too high."}, "notes": ["Each transition is smeared by 0.1 eV, which limits how well an onset is placed.", "Local fields would lower the index and the absorption most for light polarised perpendicular to its chains.", "The remaining notes are on the crystal's structure and ground state.", "Without spin–orbit coupling, the gap in r²SCAN+rVV10 of a compound of Pb, Bi or Po can be far wider than the real one, as it is in PbTe and Bi₂Te₃.", "With spin–orbit coupling a gap in r²SCAN+rVV10 is usually too narrow, so it needn't be nearer the real one than the gap without."], "caution": "The crystal's structure or ground state is in some doubt; see the notes after the results.", "structure": {"cell": {"a": 23.855, "b": 11.144, "c": 8.033, "beta": 92.84}, "sites": [["N", "8f", 0.1586, 0.0087, 0.2661], ["H", "8f", 0.096, 0.1241, 0.7773], ["H", "8f", 0.1086, 0.0716, 0.5738], ["H", "8f", 0.1581, 0.1673, 0.6802], ["H", "8f", 0.224, 0.0583, 0.4372], ["H", "8f", 0.1995, 0.0927, 0.9527], ["H", "8f", 0.2421, -0.0507, 0.288], ["Bi", "8f", 0.0904, 0.375, 0.187], ["C", "8f", 0.1283, 0.0945, 0.6946], ["C", "8f", 0.1399, 0.1195, 0.2406], ["C", "8f", 0.2091, 0.02, 0.8675], ["S", "8f", 0.0769, 0.1418, 0.1297], ["S", "8f", 0.1764, 0.2438, 0.3164], ["I", "8f", 0.0331, 0.3357, 0.5218], ["I", "8f", 0.1623, 0.4111, 0.8813]], "relaxed_in": "r²SCAN+rVV10", "starting_structure": "a measured one from the Crystallography Open Database"}, "values": {"refractive_index_at_long_wavelengths": 2.28, "electronic_permittivity": 5.2, "refractive_index_at_589_nm": 2.57, "refractive_index_at_589_nm_by_polarisation": {"along b": 2.47, "at 33° from a": 2.48, "at 30° from c": 2.74}, "birefringence_at_long_wavelengths": 0.082, "birefringence_at_589_nm": 0.273, "abbe_number": null, "onset_of_direct_absorption_at_1_per_μm_eV": 2.65, "onset_above_band_gap_eV": 0.05, "onset_of_direct_absorption_at_10_per_μm_eV": 2.65, "direct_absorption_at_589_nm_per_μm": 0, "efficiency_of_an_ideal_solar_cell_0.5_μm_thick_by_direct_absorption_percent": 9.6}, "ground_state": {"method": "r²SCAN+rVV10", "program": "dft", "energy_above_hull_meV_per_atom": 146, "magnetic_order": "none"}, "notes_on_the_results": {"notes": ["Every transition is moved up by 0.46 eV, which without the coupling would make the least direct gap 3.44 eV, as in HSE06. The coupling narrows r²SCAN's least direct gap by 0.79 eV, to 2.18 eV, which the shift makes 2.65 eV. It narrows r²SCAN's band gap by 0.78 eV, and the same change turns the 3.38 eV in HSE06 into 2.60 eV.", "Up to 10 eV, the mean ε₂, smoothed by 0.1 eV, has peaks of 5.0 at 3.2 eV, 7.9 at 4.8 eV and 3.4 at 8.8 eV.", "The mean index rises by 0.5816 from 656 to 486 nm, for an Abbe number of 2.7, which doesn't count, since the crystal absorbs at or near those wavelengths.", "Sunlight (AM1.5G) offers 5.1 mA/cm² above the band gap of 2.60 eV, of which a film 500 nm thick on a mirror, with no reflection at its front, absorbs 4.5. With only the radiative loss of a perfect absorber with that gap, a film's efficiency would be 9.6%.", "Without the coupling, by the same functional and shift, absorption would reach 1 per μm at 3.44 eV, which is 0.06 eV above its band gap of 3.38 eV; the index at 589 nm would be 2.38; the Abbe number would be 9.4; a film's efficiency would be 1.5%.", "The remaining notes are on the crystal's structure and ground state.", "The ground state's band edges weren't searched for again with spin–orbit coupling, so its gap with that may be too wide."]}, "run_times": {"this_property": ["r²SCAN single point, 2 runs (60 atoms): 8 s (9 k-points) and 20 s (48 k-points) on 16 vCPUs (AMD EPYC).", "r²SCAN single point with band energies, 3 runs (60 atoms, 9 k-points): from 15 s (bands at 10 k-points) to 38 s (bands at 52 k-points) on 16 vCPUs (AMD EPYC), summing to 79 s.", "HSE06 single point with band energies (60 atoms, 9 k-points, bands at 8 k-points): 66 s on 32 vCPUs (AMD EPYC).", "r²SCAN+SOC single point with band energies (60 atoms, 9 k-points, with a search for the band edges over many further k-points): 1.8 min on 16 vCPUs (AMD EPYC).", "r²SCAN+SOC single point with independent-particle optics (60 atoms, 15 k-points, 120-point k-mesh for the optics, 756 bands): 13 min on 16 vCPUs (AMD EPYC).", "r²SCAN single point with independent-particle optics, 2 runs (60 atoms, 378 bands): 89 s (16 k-points, 8-point k-mesh for the optics, k·p interpolation between the k-points) and 1.8 min (15 k-points, 120-point k-mesh for the optics) on 16 vCPUs (AMD EPYC).", "Together these used 5.8 vCPU-hours."]}}